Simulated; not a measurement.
{"formula": "SrAg10Ga2", "space_group": "Fmmm", "property": "Bader charges", "method": {"name": "r²SCAN, with Bader's analysis of the density", "program": "our DFT code", "known_error": "In our tests on over 100 crystals, our DFT code's and VASP's mean charges of an element differed by 0.01 e in the median, and by about 0.3 e at most, in perchlorates, where our DFT code's match a calculation with all the electrons."}, "notes": ["Sites are numbered by element in the order of the structure's list, and are given only where an element's atoms differ by 0.05 e or more.", "A Bader charge is not an oxidation state: in a salt it's usually smaller, and in an alloy it also counts how the atoms share the space.", "Our own script averages the atoms' charges, and gives any maximum of the density on a bond between two like atoms of a non-metal or metalloid to those atoms.", "Electrons between the atoms, as in an electride, count as an atom's unless the density has a maximum there."], "structure": {"cell": {"a": 5.372, "b": 13.314, "c": 13.692}, "sites": [["Sr", "4a", 0, 0, 0], ["Ag", "8e", 0.25, 0.25, 0], ["Ag", "16m", 0, 0.1089, 0.3861], ["Ag", "16m", 0, 0.1755, 0.177], ["Ga", "8d", 0.25, 0, 0.25]], "relaxed_in": "r²SCAN", "starting_structure": "a calculated one from the Alexandria database"}, "values": {"mean_charges_e": {"Sr": 1.43, "Ag": -0.17, "Ga": 0.12}, "charges_of_unlike_sites_e": {"Ag1": -0.15, "Ag2": -0.23, "Ag3": -0.11}, "mean_basin_volumes_Å3": {"Sr": 19.0, "Ag": 19.3, "Ga": 16.2}}, "ground_state": {"method": "r²SCAN", "program": "our DFT code", "energy_above_hull_meV_per_atom": 44, "magnetic_order": "none"}, "run_times": {"this_property": ["Our DFT code, r²SCAN single point with Bader charges (13 atoms, 360 k-points): 12 s on 16 vCPUs (AMD EPYC)."]}}